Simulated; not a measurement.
{"formula": "Na2Zn(CO3)2", "space_group": "R-3", "property": "effective masses", "method": {"name": "r²SCAN without spin–orbit coupling or phonons, as the bare bands' conductivity masses, averaged over each edge's carriers at 300 K", "program": "The DFT code and BoltzTraP2 26.3.1", "known_error": "We have no test on bands as narrow as its holes', whose masses depend strongly on the functional, and whose real carriers often hop as small polarons, while in our tests the electrons' masses of 12 semiconductors were 8% off HSE06's."}, "notes": ["A carrier's mass is the harmonic mean over directions.", "The distance to the next band is the least at one k-point, among the states within 0.1 eV of the edge.", "Coordinates of k are in the reciprocal axes of the conventional cell.", "The remaining notes are on the crystal's structure and ground state.", "The gap in r²SCAN is typically 20 to 30% too narrow, by our tests."], "values": {"electron_mass_mₑ": 0.79, "electron_masses_by_direction_mₑ": {"in the ab plane": 0.73, "along c": 0.97}, "electron_density_of_states_mass_mₑ": 0.78, "effective_density_of_conduction_states_at_300_K_per_cm3": 1.7e+19, "conduction_bottom_at": "Γ", "distance_to_the_next_conduction_band_eV": 1.11, "hole_mass_mₑ": 6.0, "hole_masses_by_direction_mₑ": {"in the ab plane": 5.0, "along c": 9.8}, "hole_density_of_states_mass_mₑ": 12, "effective_density_of_valence_states_at_300_K_per_cm3": 9.8e+20, "valence_top_at": "zone-boundary point k = (0, 0.5, 1)", "distance_to_the_next_valence_band_eV": 0.09}, "structure": {"cell": {"a": 4.918, "c": 16.318}, "sites": [["Na", "6c", 0, 0, 0.1938], ["Zn", "3a", 0, 0, 0], ["C", "6c", 0, 0, 0.4094], ["O", "18f", 0.0462, 0.441, 0.2554]], "relaxed_in": "r²SCAN", "starting_structure": "a calculated one, made by putting other elements into a structure from the Materials Project or the Crystallography Open Database and relaxing it with the learned potential PET-OMat"}, "ground_state": {"method": "r²SCAN", "program": "dft", "energy_above_hull_meV_per_atom": 2, "magnetic_order": "none"}, "run_times": {"this_property": ["r²SCAN single point with band energies, 2 runs (11 atoms, 98 k-points): 7 s (bands at 98 k-points) and 19 s (bands at 114 k-points) on 4 vCPUs (Intel Xeon).", "r²SCAN single point with band energies, 3 runs (11 atoms, 98 k-points): from 5 s to 8 s (both of those: bands at 320 k-points) on 16 vCPUs (AMD EPYC), summing to 20 s.", "BoltzTraP2, band interpolation and Boltzmann transport (11 atoms, 3 bands, 465 irreducible k-points): 11 s on 4 vCPUs (AMD EPYC).", "Together these used 7.8 vCPU-minutes."]}}